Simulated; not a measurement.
{"formula": "C12H20MgN2", "space_group": "P-1", "property": "electric field gradients and quadrupole couplings", "method": {"name": "r²SCAN+rVV10", "program": "dft", "known_error": "In our tests on 74 crystals, 83 quadrupole couplings of various elements lay typically 10% from the measured ones, and within 25% four times in five, though small ones can be far off."}, "notes": ["The gradients are for atoms at rest. Vzz is the tensor's principal value of largest size. A coupling is the size of eQVzz/h, for the isotope's tabulated quadrupole moment Q (Stone, IAEA, INDC(NDS)-0833, 2021). A site's number counts its element's sites in the structure's order.", "Our tests had no ²H, and no ¹⁴N in a molecule. Where water or a CH₃, NH₃ or NH₄ group turns, a measured coupling is an average, and can be far smaller."], "caution": "Some of these results are doubtful; see the notes after them.", "values": {"sites": {"N1": {"Vzz_1e21_V_per_m2": 4.51, "asymmetry": 0.82, "Vzz_axis": "at 39° to its shortest bond (to C)", "isotope": "14N", "quadrupole_coupling_size_MHz": 2.23, "highest_NQR_line_MHz": 2.13}, "N2": {"Vzz_1e21_V_per_m2": -5.38, "asymmetry": 0.42, "Vzz_axis": "at 54° to its shortest bond (to C)", "isotope": "14N", "quadrupole_coupling_size_MHz": 2.66, "highest_NQR_line_MHz": 2.27}, "H1": {"Vzz_1e21_V_per_m2": 2.79, "asymmetry": 0.02, "isotope": "2H", "quadrupole_coupling_size_MHz": 0.193, "highest_NQR_line_MHz": 0.145}, "H2": {"Vzz_1e21_V_per_m2": 2.95, "asymmetry": 0.08, "isotope": "2H", "quadrupole_coupling_size_MHz": 0.204, "highest_NQR_line_MHz": 0.157}, "H3": {"Vzz_1e21_V_per_m2": 2.76, "asymmetry": 0.02, "isotope": "2H", "quadrupole_coupling_size_MHz": 0.191, "highest_NQR_line_MHz": 0.144}, "H4": {"Vzz_1e21_V_per_m2": 2.6, "asymmetry": 0.02, "isotope": "2H", "quadrupole_coupling_size_MHz": 0.18, "highest_NQR_line_MHz": 0.136}, "H5": {"Vzz_1e21_V_per_m2": 2.58, "asymmetry": 0.02, "isotope": "2H", "quadrupole_coupling_size_MHz": 0.179, "highest_NQR_line_MHz": 0.135}, "H6": {"Vzz_1e21_V_per_m2": 2.6, "asymmetry": 0.02, "isotope": "2H", "quadrupole_coupling_size_MHz": 0.179, "highest_NQR_line_MHz": 0.136}, "H7": {"Vzz_1e21_V_per_m2": 2.77, "asymmetry": 0.02, "isotope": "2H", "quadrupole_coupling_size_MHz": 0.192, "highest_NQR_line_MHz": 0.145}, "H8": {"Vzz_1e21_V_per_m2": 2.78, "asymmetry": 0.01, "isotope": "2H", "quadrupole_coupling_size_MHz": 0.192, "highest_NQR_line_MHz": 0.145}, "H9": {"Vzz_1e21_V_per_m2": 2.81, "asymmetry": 0.01, "isotope": "2H", "quadrupole_coupling_size_MHz": 0.194, "highest_NQR_line_MHz": 0.146}, "H10": {"Vzz_1e21_V_per_m2": 2.78, "asymmetry": 0.02, "isotope": "2H", "quadrupole_coupling_size_MHz": 0.192, "highest_NQR_line_MHz": 0.145}, "H11": {"Vzz_1e21_V_per_m2": 3.0, "asymmetry": 0.06, "isotope": "2H", "quadrupole_coupling_size_MHz": 0.207, "highest_NQR_line_MHz": 0.159}, "H12": {"Vzz_1e21_V_per_m2": 2.75, "asymmetry": 0.02, "isotope": "2H", "quadrupole_coupling_size_MHz": 0.19, "highest_NQR_line_MHz": 0.144}, "H13": {"Vzz_1e21_V_per_m2": 2.83, "asymmetry": 0.03, "isotope": "2H", "quadrupole_coupling_size_MHz": 0.195, "highest_NQR_line_MHz": 0.148}, "H14": {"Vzz_1e21_V_per_m2": 2.81, "asymmetry": 0.02, "isotope": "2H", "quadrupole_coupling_size_MHz": 0.194, "highest_NQR_line_MHz": 0.147}, "H15": {"Vzz_1e21_V_per_m2": 2.81, "asymmetry": 0.03, "isotope": "2H", "quadrupole_coupling_size_MHz": 0.194, "highest_NQR_line_MHz": 0.147}, "H16": {"Vzz_1e21_V_per_m2": 2.59, "asymmetry": 0.06, "isotope": "2H", "quadrupole_coupling_size_MHz": 0.179, "highest_NQR_line_MHz": 0.137}, "H17": {"Vzz_1e21_V_per_m2": 2.81, "asymmetry": 0.02, "isotope": "2H", "quadrupole_coupling_size_MHz": 0.194, "highest_NQR_line_MHz": 0.147}, "H18": {"Vzz_1e21_V_per_m2": 2.96, "asymmetry": 0.06, "isotope": "2H", "quadrupole_coupling_size_MHz": 0.205, "highest_NQR_line_MHz": 0.156}, "H19": {"Vzz_1e21_V_per_m2": 2.64, "asymmetry": 0.06, "isotope": "2H", "quadrupole_coupling_size_MHz": 0.183, "highest_NQR_line_MHz": 0.14}, "H20": {"Vzz_1e21_V_per_m2": 2.81, "asymmetry": 0.03, "isotope": "2H", "quadrupole_coupling_size_MHz": 0.194, "highest_NQR_line_MHz": 0.147}, "Mg": {"Vzz_1e21_V_per_m2": -4.37, "asymmetry": 0.33, "isotope": "25Mg", "quadrupole_coupling_size_MHz": 21.0, "highest_NQR_line_MHz": 6.19}, "C1": {"Vzz_1e21_V_per_m2": -3.1, "asymmetry": 0.06}, "C2": {"Vzz_1e21_V_per_m2": -2.29, "asymmetry": 0.52}, "C3": {"Vzz_1e21_V_per_m2": 0.46, "asymmetry": 0.6}, "C4": {"Vzz_1e21_V_per_m2": 0.38, "asymmetry": 0.88}, "C5": {"Vzz_1e21_V_per_m2": -0.37, "asymmetry": 0.41}, "C6": {"Vzz_1e21_V_per_m2": 1.73, "asymmetry": 0.08}, "C7": {"Vzz_1e21_V_per_m2": -1.69, "asymmetry": 0.49}, "C8": {"Vzz_1e21_V_per_m2": 2.3, "asymmetry": 0.09}, "C9": {"Vzz_1e21_V_per_m2": 0.45, "asymmetry": 0.17}, "C10": {"Vzz_1e21_V_per_m2": 3.84, "asymmetry": 0.28}, "C11": {"Vzz_1e21_V_per_m2": 0.64, "asymmetry": 0.29}, "C12": {"Vzz_1e21_V_per_m2": 2.58, "asymmetry": 0.35}}}, "structure": {"cell": {"a": 8.403, "b": 8.74, "c": 9.28, "alpha": 88.78, "beta": 83.84, "gamma": 64.6}, "sites": [["N", "2i", 0.1282, 0.0398, 0.0919], ["N", "2i", 0.3239, 0.838, 0.8461], ["H", "2i", 0.0184, 0.7936, 0.453], ["H", "2i", 0.0412, 0.7609, 0.7587], ["H", "2i", 0.0776, 0.5817, 0.0206], ["H", "2i", 0.0811, 0.4744, 0.6676], ["H", "2i", 0.1628, 0.5784, 0.412], ["H", "2i", 0.1827, 0.4495, 0.1606], ["H", "2i", 0.215, 0.7414, 0.3357], ["H", "2i", 0.2081, 0.357, 0.8055], ["H", "2i", 0.2371, 0.2622, 0.6321], ["H", "2i", 0.2554, 0.602, 0.0908], ["H", "2i", 0.2431, 0.1539, 0.3878], ["H", "2i", 0.2478, 0.8713, 0.567], ["H", "2i", 0.284, 0.5905, 0.6821], ["H", "2i", 0.4047, 0.9517, 0.5905], ["H", "2i", 0.4365, 0.5025, 0.8124], ["H", "2i", 0.4267, 0.2991, 0.2669], ["H", "2i", 0.4685, 0.762, 0.4881], ["H", "2i", 0.5137, 0.8955, 0.2304], ["H", "2i", 0.4594, 0.2566, 0.0346], ["H", "2i", 0.513, 0.4857, 0.626], ["Mg", "2i", 0.0766, 0.0531, 0.8676], ["C", "2i", 0.007, 0.709, 0.2355], ["C", "2i", 0.0904, 0.1396, 0.2142], ["C", "2i", 0.1056, 0.7063, 0.3652], ["C", "2i", 0.137, 0.5802, 0.1205], ["C", "2i", 0.1379, 0.3474, 0.7156], ["C", "2i", 0.2384, 0.0949, 0.2884], ["C", "2i", 0.3076, 0.9301, 0.0883], ["C", "2i", 0.3774, 0.9612, 0.2081], ["C", "2i", 0.3861, 0.8358, 0.5837], ["C", "2i", 0.3999, 0.8272, 0.9627], ["C", "2i", 0.4147, 0.5687, 0.7101], ["C", "2i", 0.4345, 0.7334, 0.7198]], "relaxed_in": "r²SCAN+rVV10", "starting_structure": "a measured one from the Crystallography Open Database"}, "ground_state": {"method": "r²SCAN+rVV10", "program": "dft", "energy_above_hull_meV_per_atom": 148, "magnetic_order": "none"}, "notes_on_the_results": {"notes": ["By Löwdin's projections, N1's p orbital along the axis of Vzz holds 1.16 electrons, and the two across it 1.51 each on average; N2's p orbital along the axis of Vzz holds 1.57 electrons, and the two across it 1.24 each on average. These counts move charge from anions to cations, so they compare only between sites with like neighbours, and to about 0.03 electron. In our tests such counts followed large changes of a gradient, but not always those of about 10%.", "Where the asymmetry is near 1, Vzz's sign and axis say little.", "The remaining notes are on the crystal's structure and ground state.", "Its volume ends 6% smaller than in the measured structure from which it began. The calculation leaves out thermal and zero-point expansion.", "In our tests on crystals of molecules, so narrow a gap in r²SCAN+rVV10 was typically 25 to 40% narrower than HSE06's, which may itself be too narrow."]}, "run_times": {"this_property": ["r²SCAN+rVV10 single point with electric field gradients (70 atoms, 64 k-points): 28 s on 16 vCPUs (AMD EPYC).", "r²SCAN+rVV10 single point (70 atoms, 64 k-points): 39 s on 16 vCPUs (AMD EPYC).", "Together these used 18 vCPU-minutes."]}}